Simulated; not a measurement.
{"formula": "Na2FeS2", "space_group": "Ibam", "property": "effective masses", "method": {"name": "r²SCAN without spin–orbit coupling or phonons, as the bare bands' conductivity masses, averaged over each edge's carriers at 300 K", "program": "The DFT code and BoltzTraP2 26.3.1"}, "notes": ["A carrier's mass is the harmonic mean over directions.", "The distance to the next band is the least at one k-point, among the states within 0.1 eV of the edge.", "The masses are averaged over magnetic domains.", "The moments are held in their order, which a real crystal may have lost at 300 K. Another order, even of nearly the same energy, can halve or double a heavy mass.", "Values are capped at 50 mₑ. A heavier mass is only rough, and the interpolation's noise can make it far too light.", "The remaining notes are on the crystal's structure and ground state.", "r²SCAN can choose the wrong magnetic order, or give one to a crystal that really has none.", "r²SCAN puts the magnetic metals Cr, Fe and Co too low in energy beside many of their compounds, so this crystal's energy above the hull may be too high."], "caution": "Some of these results are doubtful; see the notes after them.", "structure": {"cell": {"a": 6.395, "b": 11.425, "c": 5.563}, "sites": [["Na", "8j", 0.1552, 0.3543, 0], ["Fe", "4a", 0, 0, 0.25], ["S", "8j", 0.2146, 0.1116, 0]], "relaxed_in": "r²SCAN", "starting_structure": "a calculated one from the Open Quantum Materials Database"}, "values": {"electron_mass_mₑ": 3.3, "electron_masses_by_direction_mₑ": {"along c": 1.4, "along b": 6.7, "along a": 20}, "electron_density_of_states_mass_mₑ": 8.5, "effective_density_of_conduction_states_at_300_K_per_cm3": 6.2e+20, "distance_to_the_next_conduction_band_of_its_spin_eV": 0.0, "hole_mass_mₑ": 6.7, "hole_masses_by_direction_mₑ": {"along c": 2.5, "along b": 32, "along a": "over 50"}, "hole_density_of_states_mass_mₑ": 12, "effective_density_of_valence_states_at_300_K_per_cm3": 1e+21, "distance_to_the_next_valence_band_of_its_spin_eV": 0.0}, "ground_state": {"method": "r²SCAN", "program": "dft", "energy_above_hull_meV_per_atom": 3, "magnetic_order": "antiferromagnetic"}, "notes_on_the_results": {"notes": ["Holes: 2.48 mₑ along c, 31.8 along b and 99 along a, with a harmonic mean of 6.75. Their density-of-states mass, with all bands and valleys, is 11.8 mₑ. At the edge's own wavevector, the next band of its spin lies 0.28 eV lower. Among the states within 0.1 eV of the edge, that vertical distance falls to zero.", "The gap of these bands, 1.28 eV, is well under HSE06's, 2.27, but HSE06 can overstate the gaps of such compounds, so either may be the nearer.", "The magnetic cell is twice as large as the crystal's primitive cell. That folds the bands, so the next band can be the same one, brought from another wavevector.", "The remaining notes are on the crystal's structure and ground state.", "Without a U, the gap in r²SCAN of a compound with moments on an open d shell can be several times too narrow."], "on_the_method": {"known_error": "We have no test on magnets or on bands as narrow as its electrons' and holes', whose masses depend strongly on the functional, and whose real carriers often hop as small polarons."}}, "run_times": {"this_property": ["r²SCAN single point with band energies, 7 runs (20 atoms, 128 k-points, spin-polarised): from 20 s (bands at 2 k-points) to 4.0 min (bands at 320 k-points) on 16 vCPUs, summing to 8.0 min.", "BoltzTraP2, band interpolation and Boltzmann transport (20 atoms, 16 bands, 765 irreducible k-points): 26 s on 4 vCPUs (AMD EPYC).", "Together these used 2.2 vCPU-hours."]}}